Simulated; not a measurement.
{"film": "amorphous Ga–Zn oxide (Ga:Zn = 1:1)", "defect": "one added H", "series": "Added H atoms in amorphous Ga–Zn oxide (Ga:Zn = 1:1), from site to site", "method": "Plane-wave PAW DFT in our DFT code, at the one k-point (¼, ¼, ¼) and at the film's own fixed lattice. r²SCAN found the structures, with the middle of a smooth cutoff at 330 eV in the searches and then at 540 eV. HSE06, DD-PBE0 and HISS are single points at those structures, at 510 eV. DD-PBE0 has 1/ε∞ = 0.306 of exact exchange, by the film's calculated ε∞, and HISS is a double range-separated hybrid. An even number of electrons was relaxed without spin, and then tested for a lower magnetic state in r²SCAN, but in the hybrids only at saddles with a narrow gap. \"HSE06, relaxed\" is no single point, but has each structure converged again in HSE06. At each charge DFT relaxed starting structures about the site, and for a full shell that stayed there a learned potential proposed more. The lowest form at the site was taken, which needn't be the lowest in the cell. Where hops were searched, it then settled, step by step, into any lower minimum that it reaches with its electrons kept, either over less than 0.2 eV or, if that minimum is no hop away, by a way no higher than its lowest hop. Values are for the settled form unless they say otherwise. H was searched throughout one sphere, of radius 3.5 Å about an O, so its forms lie at different places. At +1 it's a hydroxyl. At −1 it was searched as H⁻ on metal, and separately as a hydroxyl beside two electrons that metals trap within 4.2 Å of the H, and a level takes the lower of those in each method unless it says otherwise. That second search mostly began by drawing two metals together as the O between them made way. It had no learned potential, hops or settling, so how fast its form arises is unknown, and charge 0 wasn't started from it. A formation energy has the Fermi level at the conduction edge, counts O from ½O₂ and H from ½H₂ at rest, and has Kumagai and Oba's correction for a charge's images. A level (q/q′) is the Fermi level at which those charges tie. Levels are counted from the same method's conduction edge in the perfect cell, with its atoms at rest, so a negative one is in the gap and a positive one in the band. That edge is at Γ, from a 2×2×2 mesh. Electrons that spread over more than a quarter of the atoms are the band's, and give no value. Atoms' shares and charges, lengths and harmonic wavenumbers are r²SCAN's. A free energy adds the ideal gas and three modes for each atom that comes or goes, and no other change in the film's vibrations or edges. To see whether the glass itself had relaxed, each full shell's form was undone, with any missing O put back in the best of up to 25 holes. A form one hop away wasn't, and may include such a gain. It's the end of one of the lowest few hops, and others may end lower. In, Ga and Zn count as bonded to O within 2.65, 2.35 and 2.5 Å, and to H within 2.45, 2.2 and 2.25. A bond to O is broken or made if it passes that by 0.15 Å on both sides. Coordinates are in Å from the O, the vacant site, the H or the middle of two H.", "film's_making": "The film is modelled by 8 cubic, periodic and stoichiometric cells of 162 atoms, with no surface and no hydrogen of their own. A learned potential cooled each from a melt, at 10 K/ps from 1,900 to 700 K, at no pressure. r²SCAN relaxed the cells to zero pressure, though a cube keeps a shear stress of about 1 GPa, and aged them: it put a vacancy (neutral, and +2) or a proton at each O, or a hydride beside each metal atom, relaxed, undid that and relaxed again, and kept any form that was over 0.04 eV lower with no O–O or metal–metal bond. A wider search can still find lower ones. A sputtered or ALD film isn't made so, and its structure may differ.", "known_errors": "At 34 sites r²SCAN's search was repeated with twice the effort and another seed. Of their 60 forms, 49 kept their energy within 0.05 eV. Seven came out lower, by up to 0.4 eV (about 30% of r²SCAN's gap), and four higher, by up to 0.75. Forms in five compositions were relaxed again in cells eight times as large, in r²SCAN at the lower cutoff and with no new search. Some bare vacancies then gave their electrons to the band, and fell by 0.4 to 1.5 eV (30% of r²SCAN's gap or more), so the small cell can hold forms that a film wouldn't. They were all three neutral ones whose filled level lay within 0.3 eV of the conduction edge, three of 13 from there to 0.7, and seven of nine at +1 within 0.6, but none of 13 deeper forms. With electrons kept at the defect, 39 levels moved by 0.05 eV (root mean square; 4% of that gap), and 81 formation energies by 0.06, but 20 others, in which more than five atoms move over 0.5 Å, by 0.18 (15%). At the same structures, 16 r²SCAN levels differed in VASP by 0.04 eV, and 40 formation energies by 0.07 (root mean squares; 3 and 5% of the gap). From each method's conduction edge, 29 levels lay on average 0.57 eV higher in r²SCAN than in the RPA with G₀W₀'s edge, and 0.40 higher in HSE06 (19 and 14% of G₀W₀'s gap). DD-PBE0's and HISS's differed from the RPA's by 2 and 5% of it (root mean squares), though their gaps are 17% wider. Those tests were made before the hydroxyl was searched at −1. With about twice the starts its energy stayed within 0.05 eV at 17 of 24 sites, fell at six, by up to 0.3 eV (about 25% of r²SCAN's gap), and rose at one, by 0.4. A site then also starts from the whole cell's other minima, which lowered about one in eight, by a median of 0.3 eV and up to 1.2. Others may be missed by as much. In cells eight times as large, 20 forms with two electrons trapped beside one H were relaxed again too. Five of the nine whose filled level lay over r²SCAN's conduction edge or within 0.3 eV of it gave them to the band, but none of 11 deeper ones. With their electrons kept, their levels moved by 0.05 eV (root mean square; 3% of r²SCAN's gap). With the hydroxyl, 13 r²SCAN levels differed in VASP by 0.02 eV (2% of the gap), and 11 lay on average 0.57 eV over the RPA's, HSE06's 0.36 over, DD-PBE0's 0.04 under and HISS's 0.06 over (19, 12, 1 and 2% of G₀W₀'s gap). The correction for images puts its whole charge at the H, which by a model of two point charges lowers its level by about 0.02 eV.", "lab_check": "We found no measured thermodynamic level or formation energy of this defect in an amorphous film, so those and their trends with composition are unchecked. r²SCAN and HSE06 make H a shallow donor in crystalline ZnO, In₂O₃ and β-Ga₂O₃, as H or muonium is observed to be, while DD-PBE0 and HISS put its (+1/−1) level 0.3 eV under β-Ga₂O₃'s conduction edge. In dense amorphous InGaZnO₄ each method makes the lowest H⁺ stabler than the lowest H⁻ up to the conduction edge, in all eight cells, and in HSE06 no neutral atom was stable at any of 58 sites, as measured carriers and muons imply. A hydroxyl beside two trapped electrons, which was searched after that check, is stabler than the cell's lowest H⁺ at the edge in one of them in DD-PBE0 and HISS, and in none in r²SCAN or HSE06. With no bar set, H⁻'s filled level there (at the 50 or so sites where it stood out from the valence band) was on average 27% shallower in HSE06 than a measured state that grows with H but may be OH's, and 3 to 6% deeper in HISS and DD-PBE0. Five of hydrogen's harmonic wavenumbers in crystalline ZnO and In₂O₃ were 5.3% from measured ones in r²SCAN (root mean square, with the stretches' anharmonicity taken out), which just misses our bar of 5%. HSE06's gap of amorphous InGaZnO₄ is 21% under measured ones, and DD-PBE0's and HISS's are 8 to 9% over.", "cell": {"atoms": "Ga36 Zn36 O90", "side_Å": 12.71, "film's_density_g/cm³": 5.17}, "site": "cell 3, site 128, an O that was chosen at random, apart from its cell's others", "cell's_gap_eV": {"r²SCAN": 1.62, "HSE06": 2.84, "DD-PBE0": 4.11, "HISS": 3.76, "HSE06, relaxed": 2.87}, "calculated_static_permittivity_in_the_correction": 10.8, "charges": [{"charge": "+1", "starting_structures": "61, of which 21 went to another place or bonding", "hydrogen_is": "a hydroxyl", "hydrogen": [{"nearest_O_Å": 0.973, "next_O_Å": 1.85, "between_those_O_Å": 2.53, "nearest_O's_metals": "Ga at 1.90 Å (5 O), Zn at 2.02 Å (4 O)", "Bader_charge_e": 0.6}], "from_the_chosen_site_Å": 2.66, "film's_change": {"furthest_move": "Zn by 0.44 Å", "bonds_made": "1 Ga–O and 1 Zn–O"}, "atoms_within_3.5_Å_xyz": "H 0.00 0.00 0.00; O 0.97 -0.07 0.10; O -0.87 0.37 -1.60; Ga 0.53 -0.72 -2.23; Ga 1.68 1.53 0.82; Zn 1.32 -2.03 0.42; Zn -0.92 2.20 -0.99; O -0.32 -2.30 1.28; O 0.06 2.62 0.64; Zn -0.41 -1.01 2.69; O 0.40 0.75 2.85; O 1.29 -2.22 -1.54; O 2.59 2.13 -0.74", "H's_wavenumbers_cm⁻¹": [3569, 1084, 680], "formation_energy_eV": {"r²SCAN": -0.34, "HSE06": -0.04, "DD-PBE0": 0.48, "HISS": 0.34, "HSE06, relaxed": -0.02}, "of_which_the_images'_correction_in_r²SCAN_eV": 0.14, "to_add_for_a_free_energy_eV": {"for its H, against 0.05 bar of H₂": {"250 °C": 0.57}}}, {"charge": "0", "searched_without": "any start from the hydroxyl beside trapped electrons, which with one electron may be a form too, and the lowest", "starting_structures": "2, of which 1 gave electrons to the conduction band", "hydrogen_is": "H on metal", "hydrogen": [{"nearest_O_Å": 2.511, "its_metals": "Zn at 1.77 Å (3 O), Zn at 1.87 Å (4 O)", "Bader_charge_e": -0.19}], "from_the_chosen_site_Å": 3.01, "film's_change": {"furthest_move": "Zn by 0.93 Å", "move_over_0.5_Å": "1 Zn and 2 O", "bonds_broken": "1 Ga–O"}, "formation_energy_eV": {"r²SCAN": 2.01, "HSE06": 2.42, "DD-PBE0": 2.49, "HISS": 2.58}}, {"charge": "−1", "searched_as": "H⁻ on metal", "starting_structures": "45, of which 9 went to another place or bonding and 3 gave electrons to the conduction band", "hydrogen_is": "H on metal", "hydrogen": [{"nearest_O_Å": 2.666, "its_metals": "Zn at 1.65 Å (3 O), Zn at 1.79 Å (4 O)", "Bader_charge_e": -0.46}], "from_the_chosen_site_Å": 3.16, "film's_change": {"furthest_move": "Zn by 1.21 Å", "move_over_0.5_Å": "1 Zn and 2 O", "bonds_broken": "1 Ga–O"}, "atoms_within_3.5_Å_xyz": "H 0.00 0.00 0.00; Zn 0.25 1.07 -1.23; Zn 1.00 -0.89 1.19; O -1.00 -0.95 2.28; O 1.94 0.78 1.67; O 1.28 -2.46 0.01; Ga -2.13 -1.61 0.98; Zn 0.90 2.39 1.37; O -2.68 -0.90 -0.63; Zn -1.48 0.92 2.32; O 1.58 2.47 -0.51; O -1.30 2.27 -1.52; O 0.76 0.40 -2.94; O -1.00 2.53 1.48; O 2.89 -0.11 -1.40; Ga -0.15 -3.31 -0.72", "H's_wavenumbers_cm⁻¹": [1541, 837, 617], "highest_filled_Kohn–Sham_level_with_over_8%_on_H,_where_near_or_over_the_valence_edge_eV": {"r²SCAN": -1.33, "HSE06": -2.42, "DD-PBE0": -3.64, "HISS": -3.23, "HSE06, relaxed": -2.43}, "formation_energy_eV": {"r²SCAN": 0.59, "HSE06": 0.4, "DD-PBE0": -0.13, "HISS": 0.06, "HSE06, relaxed": 0.39}, "of_which_the_images'_correction_in_r²SCAN_eV": 0.14, "to_add_for_a_free_energy_eV": {"for its H, against 0.05 bar of H₂": {"100 °C": 0.3}}}, {"charge": "−1", "searched_as": "a hydroxyl beside two trapped electrons", "starting_structures": "87, of which 13 gave electrons to the conduction band, 39 went to another place or bonding and 5 trapped their charge elsewhere in the film", "hydrogen_is": "a hydroxyl", "hydrogen": [{"nearest_O_Å": 0.983, "next_O_Å": 1.73, "between_those_O_Å": 2.68, "nearest_O's_metals": "Ga at 2.02 Å (6 O), Zn at 2.11 Å (3 O), Zn at 2.12 Å (4 O)", "Bader_charge_e": 0.59}], "trapped_electrons": {"of_the_highest_filled_level": "Zn with 3 O has 21% (and gains 0.52 e), Ga with 3 O has 19% (and gains 0.67 e)", "closest_of_those_metals": "Zn–Ga at 2.44 Å, against 3.29 in the perfect film"}, "from_the_chosen_site_Å": 2.99, "film's_change": {"furthest_move": "O by 2.75 Å", "move_over_0.5_Å": "5 O, 2 Zn and 2 Ga", "bonds_broken": "3 Ga–O and 3 Zn–O", "bonds_made": "2 Ga–O and 3 Zn–O"}, "atoms_within_3.5_Å_xyz": "H 0.00 0.00 0.00; O 0.70 -0.06 0.69; O -0.86 0.50 -1.42; Zn -1.65 1.43 0.18; Zn 0.82 -2.15 0.36; Ga 0.41 -0.47 -2.36; Ga 1.43 1.80 0.95; Zn -0.35 -0.35 2.52; O -1.99 0.23 1.70; O 1.22 -1.84 -1.54; O -0.25 2.76 0.81; O 0.46 1.39 2.96; O 2.25 2.41 -0.69; Ga -1.46 -3.00 0.52; O 2.97 0.87 1.61", "H's_wavenumbers_cm⁻¹": [3328, 1146, 898], "trapped_electrons'_Kohn–Sham_level_eV": {"r²SCAN": -1.29, "HSE06": -2.08, "DD-PBE0": -3.21, "HISS": -2.7, "HSE06, relaxed": -2.08}, "formation_energy_eV": {"r²SCAN": 0.81, "HSE06": 0.64, "DD-PBE0": 0.17, "HISS": 0.44, "HSE06, relaxed": 0.63}, "of_which_the_images'_correction_in_r²SCAN_eV": 0.07, "relaxed_at_+1,_in_r²SCAN_at_the_lower_cutoff": {"over_the_form_given_at_+1_eV": 1.04, "film's_furthest_atom_from_its_first_place_Å": 3.78}}], "level_(+1/−1)_from_the_conduction_edge_eV": {"r²SCAN": 0.47, "HSE06": 0.22, "DD-PBE0": -0.31, "HISS": -0.14, "HSE06, relaxed": 0.2}, "that_level_with_each_form_at_−1_eV": {"searched as H⁻ on metal": {"r²SCAN": 0.47, "HSE06": 0.22, "DD-PBE0": -0.31, "HISS": -0.14, "HSE06, relaxed": 0.2}, "searched as a hydroxyl beside two trapped electrons": {"r²SCAN": 0.57, "HSE06": 0.34, "DD-PBE0": -0.16, "HISS": 0.05, "HSE06, relaxed": 0.33}}, "stable_charge_at_the_conduction_edge,_before_any_hop": {"r²SCAN": "+1", "HSE06": "+1", "DD-PBE0": "−1", "HISS": "−1", "HSE06, relaxed": "+1"}, "those_methods_agree_on_it": false, "notes": ["At charge 0, relaxing in HSE06 led to another structure, with a move of 1.1 Å, so that has no value.", "In the second form at −1, the film doesn't go back once the defect is undone, but in r²SCAN stays 1.42 eV over where it began."], "note_on_the_runs": "A run of rough relaxations has up to four, with the time of all and the steps of the longest.", "run_times": ["rough r²SCAN relaxations of a search, in our DFT code, 57 runs (162 to 163 atoms): 70 to 2,229 s each on 4 vCPUs (AMD EPYC, Intel Xeon).", "relaxations with a learned potential, and not DFT, 2 runs (163 atoms): 6 to 7 s each on one shared H100.", "r²SCAN relaxation and single point, in our DFT code, 6 runs (162 to 163 atoms): 151 to 875 s each on 8 vCPUs (AMD EPYC, Intel Xeon).", "single points in HSE06, DD-PBE0, HISS, with the search for lower states, in our DFT code, 5 runs (162 to 163 atoms): 41 to 80 s each on one H100.", "HSE06 relaxation and single point, in our DFT code, 5 runs (162 to 163 atoms): 20 to 48 s each on one H100.", "r²SCAN force constants by finite differences, in our DFT code, 3 runs (163 atoms): 336 to 697 s each on 8 vCPUs (AMD EPYC, Intel Xeon).", "the molecule H₂ in each method, in our DFT code (2 atoms): 50 s on one H200.", "single points in r²SCAN, HSE06, DD-PBE0, HISS, with the search for lower states, in our DFT code (162 atoms): 125 s on one H100.", "single points in HSE06, with the search for lower states, in our DFT code (162 atoms): 37 s on one H100."]}